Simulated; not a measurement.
{"formula": "SrCrO4", "space_group": "P2_1/c", "property": "electric field gradients and quadrupole couplings", "method": {"name": "r²SCAN", "program": "dft", "known_error": "In our tests on 74 crystals, 83 quadrupole couplings of various elements lay typically 10% from the measured ones, and within 25% four times in five, though small ones can be far off."}, "notes": ["The gradients are for atoms at rest. Vzz is the tensor's principal value of largest size. A coupling is the size of eQVzz/h, for the isotope's tabulated quadrupole moment Q (Stone, IAEA, INDC(NDS)-0833, 2021). A site's number counts its element's sites in the structure's order.", "The remaining notes are on the crystal's structure and ground state.", "In a chromate or an alkali metal's vanadate, the gap in r²SCAN can be too wide, as four were by 15 to 23% in our tests."], "caution": "Some of these results are doubtful; see the notes after them.", "values": {"sites": {"Sr": {"Vzz_1e21_V_per_m2": 5.27, "asymmetry": 0.3, "isotope": "87Sr", "quadrupole_coupling_size_MHz": 38.9, "highest_NQR_line_MHz": 6.43}, "Cr": {"Vzz_1e21_V_per_m2": 1.57, "asymmetry": 0.93, "isotope": "53Cr", "quadrupole_coupling_size_MHz": 5.68, "highest_NQR_line_MHz": 3.23}, "O1": {"Vzz_1e21_V_per_m2": 3.39, "asymmetry": 0.19, "Vzz_axis": "towards a neighbouring Cr", "isotope": "17O", "quadrupole_coupling_size_MHz": 2.1, "highest_NQR_line_MHz": 0.626}, "O2": {"Vzz_1e21_V_per_m2": 3.36, "asymmetry": 0.27, "Vzz_axis": "towards a neighbouring Cr", "isotope": "17O", "quadrupole_coupling_size_MHz": 2.08, "highest_NQR_line_MHz": 0.615}, "O3": {"Vzz_1e21_V_per_m2": 3.04, "asymmetry": 0.18, "Vzz_axis": "towards a neighbouring Cr", "isotope": "17O", "quadrupole_coupling_size_MHz": 1.88, "highest_NQR_line_MHz": 0.561}, "O4": {"Vzz_1e21_V_per_m2": 3.3, "asymmetry": 0.3, "Vzz_axis": "towards a neighbouring Cr", "isotope": "17O", "quadrupole_coupling_size_MHz": 2.04, "highest_NQR_line_MHz": 0.602}}}, "structure": {"cell": {"a": 6.734, "b": 7.392, "c": 8.595, "beta": 126.57}, "sites": [["Sr", "4e", 0.1709, 0.1578, 0.2731], ["Cr", "4e", 0.3119, 0.6652, 0.1971], ["O", "4e", 0.1199, 0.6618, 0.6197], ["O", "4e", 0.2003, 0.5046, 0.2568], ["O", "4e", 0.33, 0.6019, 0.0238], ["O", "4e", 0.4071, 0.2202, 0.1217]], "relaxed_in": "r²SCAN", "starting_structure": "a measured one from the Crystallography Open Database"}, "measured": ["The measured quadrupole coupling of its Sr atoms is 35 MHz, for ⁸⁷Sr, by nuclear magnetic resonance (Faucher, thesis, 2016).", "The measured asymmetry of the field gradient of its Sr atoms is 0.33, by nuclear magnetic resonance (Faucher, thesis, 2016)."], "ground_state": {"method": "r²SCAN", "program": "dft", "energy_above_hull_meV_per_atom": 0, "magnetic_order": "none"}, "notes_on_the_results": {"notes": ["By Löwdin's projections, O1's p orbital along the axis of Vzz holds 1.50 electrons, and the two across it 1.62 each on average; O2's p orbital along the axis of Vzz holds 1.50 electrons, and the two across it 1.62 each on average; O4's p orbital along the axis of Vzz holds 1.49 electrons, and the two across it 1.61 each on average. These counts move charge from anions to cations, so they compare only between sites with like neighbours, and to about 0.03 electron. In our tests an imbalance of under 0.2 electron followed the gradient poorly.", "Where the asymmetry is near 1, Vzz's sign and axis say little."]}, "run_times": {"this_property": ["r²SCAN single point with electric field gradients (24 atoms, 126 k-points): 9 s on 16 vCPUs (AMD EPYC).", "r²SCAN single point (24 atoms, 126 k-points): 17 s on 16 vCPUs (AMD EPYC).", "Together these used 6.9 vCPU-minutes."]}}